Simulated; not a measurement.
{"formula": "BaHfS3", "space_group": "P4/mbm", "property": "electric field gradients and quadrupole couplings", "method": {"name": "r²SCAN", "program": "dft", "known_error": "In our tests on 74 crystals, 83 quadrupole couplings of various elements lay typically 10% from the measured ones, and within 25% four times in five, though small ones can be far off."}, "notes": ["The gradients are for atoms at rest. Vzz is the tensor's principal value of largest size. A coupling is the size of eQVzz/h, for the isotope's tabulated quadrupole moment Q (Stone, IAEA, INDC(NDS)-0833, 2021). A site's number counts its element's sites in the structure's order.", "Spin–orbit coupling is left out, which can move the gradients at and beside Hf. In our tests it moved some heavy elements' by next to nothing, and Bi's in Bi₂Se₃ by over half.", "The remaining notes are on the crystal's structure and ground state.", "The gap in r²SCAN is typically 20 to 30% too narrow, by our tests."], "caution": "The crystal's structure or ground state is in some doubt; see the notes after the results.", "values": {"sites": {"Ba": {"Vzz_1e21_V_per_m2": 8.51, "asymmetry": 0.45, "isotope": "137Ba", "quadrupole_coupling_size_MHz": 48.6, "highest_NQR_line_MHz": 25.1}, "Hf": {"Vzz_1e21_V_per_m2": 6.0, "asymmetry": 0.0, "isotope": "177Hf", "quadrupole_coupling_size_MHz": 489, "highest_NQR_line_MHz": 105}, "S1": {"Vzz_1e21_V_per_m2": 2.49, "asymmetry": 0.0, "Vzz_axis": "along c (towards a neighbouring Hf)", "isotope": "33S", "quadrupole_coupling_size_MHz": 4.18, "highest_NQR_line_MHz": 2.09}, "S2": {"Vzz_1e21_V_per_m2": 2.18, "asymmetry": 0.09, "Vzz_axis": "at right angles to c (towards a neighbouring Hf)", "isotope": "33S", "quadrupole_coupling_size_MHz": 3.67, "highest_NQR_line_MHz": 1.84}}}, "structure": {"cell": {"a": 6.971, "c": 5.08}, "sites": [["Ba", "2c", 0, 0.5, 0.5], ["Hf", "2a", 0, 0, 0], ["S", "2b", 0, 0, 0.5], ["S", "4g", 0.2019, 0.7019, 0]], "relaxed_in": "r²SCAN", "starting_structure": "a calculated one from the Alexandria database"}, "ground_state": {"method": "r²SCAN", "program": "dft", "energy_above_hull_meV_per_atom": 11, "magnetic_order": "none"}, "notes_on_the_results": {"notes": ["By Löwdin's projections, S1's p orbital along the axis of Vzz holds 1.54 electrons, and the two across it 1.62 each on average; S2's p orbital along the axis of Vzz holds 1.54 electrons, and the two across it 1.61 each on average. These counts move charge from anions to cations, so they compare only between sites with like neighbours, and to about 0.03 electron. In our tests an imbalance of under 0.2 electron followed the gradient poorly.", "The remaining notes are on the crystal's structure and ground state.", "The crystal lies 11 meV per atom above another structure of this formula, one from the Materials Project in space group Pnma."]}, "run_times": {"this_property": ["r²SCAN single point with electric field gradients (10 atoms, 160 k-points): 12 s on 4 vCPUs (AMD EPYC).", "r²SCAN single point (10 atoms, 160 k-points): 13 s on 4 vCPUs (AMD EPYC).", "Together these used 1.7 vCPU-minutes."]}}